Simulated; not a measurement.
{"formula": "Cs2AgCeCl6", "space_group": "Fm-3m", "property": "electric field gradients and quadrupole couplings", "method": {"name": "r²SCAN+U (U = 1 eV on Ce)", "program": "dft", "known_error": "In our tests on 74 crystals, none a known magnet or with a U, 83 quadrupole couplings lay typically 10% from the measured ones, but small ones can be far off, and in four salts with nearly degenerate d orbitals Fe's Mössbauer splittings were mostly 1.6 to 3 times too large."}, "notes": ["The gradients are for atoms at rest. Vzz is the tensor's principal value of largest size. A coupling is the size of eQVzz/h, for the isotope's tabulated quadrupole moment Q (Stone, IAEA, INDC(NDS)-0833, 2021).", "Spin–orbit coupling is left out, which can move the gradients at and beside Ce. In our tests it moved some heavy elements' by next to nothing, and Bi's in Bi₂Se₃ by over half.", "The gradients are those of the magnetic state, whose order, uneven filling of the orbitals or slight distortion can give a site a gradient or an asymmetry that the structure's symmetry forbids. Where it makes a site's atoms differ, the largest is given. An NQR line leaves out the hyperfine field of that order, which would split it.", "The remaining notes are on the crystal's structure and ground state.", "In our tests on UO₂, CeO₂ and CeF₃, the gap in r²SCAN+U was about 1 to 3 eV too narrow (against the measured gaps in Chen and Kaltsoyannis, J. Phys. Chem. C 126, 11426, 2022; Lukens et al., Chemical Science, 2023; and Itoh et al., Journal of Luminescence, 2009).", "r²SCAN+U can choose the wrong magnetic order, or give one to a crystal that really has none."], "caution": "The crystal's structure or ground state is in some doubt; see the notes after the results.", "values": {"sites": {"Cs": {"Vzz_1e21_V_per_m2": 0.0}, "Ag": {"Vzz_1e21_V_per_m2": 0.0}, "Ce": {"Vzz_1e21_V_per_m2": 0.0}, "Cl": {"Vzz_1e21_V_per_m2": 4.47, "asymmetry": 0.0, "Vzz_axis": "along ⟨100⟩ (along its bonds to Ag and Ce)", "isotope": "35Cl", "quadrupole_coupling_size_MHz": 8.84, "highest_NQR_line_MHz": 4.42}}}, "structure": {"cell": {"a": 10.932}, "sites": [["Cs", "8c", 0.25, 0.25, 0.25], ["Ag", "4a", 0, 0, 0], ["Ce", "4b", 0.5, 0.5, 0.5], ["Cl", "24e", 0.249, 0, 0]], "relaxed_in": "r²SCAN+U (U = 1 eV on Ce)", "starting_structure": "a calculated one from the Materials Project"}, "ground_state": {"method": "r²SCAN+U", "program": "dft", "energy_above_hull_meV_per_atom": 4, "magnetic_order": "ferromagnetic", "kind_of_order_is_decided_in_this_method": false}, "notes_on_the_results": {"notes": ["Among the atoms of Cl, Vzz lies along 3 different directions.", "By Löwdin's projections, Cl's p orbital along the axis of Vzz holds 1.78 electrons, and the two across it 1.86 each on average. These counts move charge from anions to cations, so they compare only between sites with like neighbours, and to about 0.03 electron. In our tests an imbalance of under 0.2 electron followed the gradient poorly.", "The remaining notes are on the crystal's structure and ground state.", "The magnetic order is undecided, since the lowest states are too close to rank with confidence. The spins lie 7.7 Å or more apart and hardly couple, so they would be paramagnetic at all but the lowest temperatures.", "The electrons with a U may settle in several states, and this is the lowest that a search found in this cell."]}, "run_times": {"this_property": ["r²SCAN+U single point with electric field gradients (10 atoms, 128 k-points, spin-polarised): 13 s on 4 vCPUs (AMD EPYC).", "r²SCAN+U single point (10 atoms, 128 k-points, spin-polarised): 21 s on 4 vCPUs (AMD EPYC).", "Together these used 2.3 vCPU-minutes."]}}